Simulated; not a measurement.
{"series": "A free film of Hf0.5Zr0.5O2 with faces that come from the fluorite cube's {111}, 5 layers of cations thick, at its crystal's own lattice, with 2 × (H2O taken up) on each face of the cell", "what_changes": "the phase and its face", "about": "These values are gathered from the members' own records, and the series may have further members that aren't given here. A pair of members is compared in the methods that have both. The methods disagree on it if two put it in opposite orders, each by more than any stated margin, and it's otherwise too close to tell if one is within that margin. Signs are counted likewise. A percentage is null where the mean size is within the margin. Agreement between methods doesn't show that they're right.", "quantities": [{"quantity": "the mean surface energy of its two faces, against free H2O at 0 K, in J/m²", "methods_and_checks": ["Single points, in VASP unless another code is named, on r²SCAN+rVV10 structures that the learned potential PET-MAD searched, at 0 K with static nuclei. One-shot HSE06 is HSE06's energy and levels on r²SCAN+rVV10's orbitals, without self-consistency. r²SCAN+rVV10's adsorption energies of water, with no vibrations, against 10 heats measured on oxides' powders: 39% off on average (our mark is 25%), and 10 are too large in size; the changes between them are 59% off (mark 50%), and 26 of 33 go the right way. This missed our marks. r²SCAN+rVV10's adsorption energies of water and ammonia, with no vibrations, against 6 from thermal desorption off single faces of TiO2 and MgO: 24% off on average (our mark is 25%), and 5 are too large in size; the changes between them are 40% off (mark 50%), and 6 of 6 go the right way. This met our marks. r²SCAN+rVV10's surface energies with water, against 7 measured on powders: 62% off on average (our mark is 25%), and 0 are too large in size; the changes between them are 92% off (mark 50%), and 13 of 17 go the right way. This missed our marks. A search with twice the effort, from another seed, found a lower form, by over 0.02 J/m², in 3 of 34 films with an ending or moved ions that keep their phase. The largest gain was 0.09 J/m², or 8% of their mean surface energy. The records give the forms so found, but a film with no such start may have missed as much."], "members": [{"member": "monoclinic (P2₁/c), (-111)", "r²SCAN+rVV10": 0.336, "r²SCAN": 0.211, "PBEsol": 0.169, "LDA": 0.115, "one-shot HSE06": 0.222}, {"member": "monoclinic (P2₁/c), (111)", "r²SCAN+rVV10": 0.493, "r²SCAN": 0.36, "PBEsol": 0.289, "LDA": 0.244, "one-shot HSE06": 0.363}, {"member": "non-polar orthorhombic (Pbcn), (111)", "note": "A film that we count as having left this phase is 0.22 J/m² lower in r²SCAN+rVV10. Any faces with which it leaves its phase are passed over, so its faces needn't be those that it has at other thicknesses. The bare film that its change counts from is only metastable, 0.29 J/m² over one that has left the phase, in r²SCAN+rVV10.", "r²SCAN+rVV10": 0.352, "r²SCAN": 0.236, "PBEsol": 0.152, "LDA": 0.083, "one-shot HSE06": 0.238}, {"member": "polar orthorhombic (Pca2₁), (111)", "note": "Its faces have over 11 μC/cm² of uncancelled charge."}, {"member": "tetragonal (P4₂/nmc), (101)", "note": "A film that we count as having left this phase is 0.03 J/m² lower in r²SCAN+rVV10. The bare film that its change counts from is only metastable, 0.03 J/m² over one that has left the phase, in r²SCAN+rVV10.", "r²SCAN+rVV10": 0.429, "r²SCAN": 0.264, "PBEsol": 0.277, "LDA": 0.301, "one-shot HSE06": 0.272}], "agreement": {"margin": 0.02, "all methods": {"on_each_member's_sign": {"agree": 4, "disagree": 0}, "on_each_pair's_order": {"agree": 4, "disagree": 2}}, "r²SCAN against r²SCAN+rVV10": {"on_each_member's_sign": {"agree": 4, "disagree": 0}, "on_each_pair's_order": {"agree": 5, "disagree": 0, "too_close_to_tell": 1}, "mean_difference": -0.135, "mean_absolute_difference_as_percent_of_the_mean_size": 33.5, "mean_absolute_difference_in_changes_between_members_as_percent_of_their_mean_size": 28.3}, "PBEsol against r²SCAN+rVV10": {"on_each_member's_sign": {"agree": 4, "disagree": 0}, "on_each_pair's_order": {"agree": 4, "disagree": 0, "too_close_to_tell": 2}, "mean_difference": -0.181, "mean_absolute_difference_as_percent_of_the_mean_size": 44.9, "mean_absolute_difference_in_changes_between_members_as_percent_of_their_mean_size": 34.5}, "LDA against r²SCAN+rVV10": {"on_each_member's_sign": {"agree": 4, "disagree": 0}, "on_each_pair's_order": {"agree": 4, "disagree": 1, "too_close_to_tell": 1}, "mean_difference": -0.217, "mean_absolute_difference_as_percent_of_the_mean_size": 53.9, "mean_absolute_difference_in_changes_between_members_as_percent_of_their_mean_size": 82.3}, "one-shot HSE06 against r²SCAN+rVV10": {"on_each_member's_sign": {"agree": 4, "disagree": 0}, "on_each_pair's_order": {"agree": 5, "disagree": 0, "too_close_to_tell": 1}, "mean_difference": -0.129, "mean_absolute_difference_as_percent_of_the_mean_size": 32.0, "mean_absolute_difference_in_changes_between_members_as_percent_of_their_mean_size": 26.5}}}, {"quantity": "the film's energy over the compound's usual crystal, against free H2O at 0 K, in meV per cation", "methods_and_checks": ["Single points, in VASP unless another code is named, on r²SCAN+rVV10 structures that the learned potential PET-MAD searched, at 0 K with static nuclei. One-shot HSE06 is HSE06's energy and levels on r²SCAN+rVV10's orbitals, without self-consistency. r²SCAN+rVV10's adsorption energies of water, with no vibrations, against 10 heats measured on oxides' powders: 39% off on average (our mark is 25%), and 10 are too large in size; the changes between them are 59% off (mark 50%), and 26 of 33 go the right way. This missed our marks. r²SCAN+rVV10's adsorption energies of water and ammonia, with no vibrations, against 6 from thermal desorption off single faces of TiO2 and MgO: 24% off on average (our mark is 25%), and 5 are too large in size; the changes between them are 40% off (mark 50%), and 6 of 6 go the right way. This met our marks. r²SCAN+rVV10's surface energies with water, against 7 measured on powders: 62% off on average (our mark is 25%), and 0 are too large in size; the changes between them are 92% off (mark 50%), and 13 of 17 go the right way. This missed our marks. A search with twice the effort, from another seed, found a lower form, by over 0.02 J/m², in 3 of 34 films with an ending or moved ions that keep their phase. The largest gain was 0.09 J/m², or 8% of their mean surface energy. The records give the forms so found, but a film with no such start may have missed as much."], "members": [{"member": "monoclinic (P2₁/c), (-111)", "r²SCAN+rVV10": 92.3, "r²SCAN": 58.0, "PBEsol": 46.3, "LDA": 31.5, "one-shot HSE06": 60.8}, {"member": "monoclinic (P2₁/c), (111)", "r²SCAN+rVV10": 150.8, "r²SCAN": 109.9, "PBEsol": 88.4, "LDA": 74.7, "one-shot HSE06": 111.1}, {"member": "non-polar orthorhombic (Pbcn), (111)", "note": "A film that we count as having left this phase is 0.22 J/m² lower in r²SCAN+rVV10. Any faces with which it leaves its phase are passed over, so its faces needn't be those that it has at other thicknesses. The bare film that its change counts from is only metastable, 0.29 J/m² over one that has left the phase, in r²SCAN+rVV10.", "r²SCAN+rVV10": 238.3, "r²SCAN": 178.7, "PBEsol": 192.0, "LDA": 219.5, "one-shot HSE06": 154.1}, {"member": "polar orthorhombic (Pca2₁), (111)", "note": "Its faces have over 11 μC/cm² of uncancelled charge.", "r²SCAN+rVV10": 204.6, "r²SCAN": 180.1, "PBEsol": 159.7, "LDA": 129.1, "one-shot HSE06": 188.9}, {"member": "tetragonal (P4₂/nmc), (101)", "note": "A film that we count as having left this phase is 0.03 J/m² lower in r²SCAN+rVV10. The bare film that its change counts from is only metastable, 0.03 J/m² over one that has left the phase, in r²SCAN+rVV10.", "r²SCAN+rVV10": 215.5, "r²SCAN": 188.5, "PBEsol": 184.7, "LDA": 169.4, "one-shot HSE06": 202.5}], "agreement": {"margin": 3.0, "all methods": {"on_each_member's_sign": {"agree": 5, "disagree": 0}, "on_each_pair's_order": {"agree": 8, "disagree": 2}}, "r²SCAN against r²SCAN+rVV10": {"on_each_member's_sign": {"agree": 5, "disagree": 0}, "on_each_pair's_order": {"agree": 8, "disagree": 1, "too_close_to_tell": 1}, "mean_difference": -37.3, "mean_absolute_difference_as_percent_of_the_mean_size": 20.7, "mean_absolute_difference_in_changes_between_members_as_percent_of_their_mean_size": 23.6}, "PBEsol against r²SCAN+rVV10": {"on_each_member's_sign": {"agree": 5, "disagree": 0}, "on_each_pair's_order": {"agree": 10, "disagree": 0}, "mean_difference": -46.1, "mean_absolute_difference_as_percent_of_the_mean_size": 25.6, "mean_absolute_difference_in_changes_between_members_as_percent_of_their_mean_size": 18.1}, "LDA against r²SCAN+rVV10": {"on_each_member's_sign": {"agree": 5, "disagree": 0}, "on_each_pair's_order": {"agree": 10, "disagree": 0}, "mean_difference": -55.5, "mean_absolute_difference_as_percent_of_the_mean_size": 30.8, "mean_absolute_difference_in_changes_between_members_as_percent_of_their_mean_size": 40.4}, "one-shot HSE06 against r²SCAN+rVV10": {"on_each_member's_sign": {"agree": 5, "disagree": 0}, "on_each_pair's_order": {"agree": 8, "disagree": 2}, "mean_difference": -36.8, "mean_absolute_difference_as_percent_of_the_mean_size": 20.4, "mean_absolute_difference_in_changes_between_members_as_percent_of_their_mean_size": 46.6}}}, {"quantity": "the film's gap, in eV", "methods_and_checks": ["Single points, in VASP unless another code is named, on r²SCAN+rVV10 structures that the learned potential PET-MAD searched, at 0 K with static nuclei. One-shot HSE06 is HSE06's energy and levels on r²SCAN+rVV10's orbitals, without self-consistency. The crystals' ionisation energies in HSE06, one-shot or self-consistent, against 9 from photoemission on oxides and GaN: 7% off on average (our mark is 10%), and 3 are too large in size; the changes between them are 71% off (mark 50%), and 24 of 27 go the right way. This missed our marks. A search with twice the effort, from another seed, found a lower form, by over 0.02 J/m², in 3 of 34 films with an ending or moved ions that keep their phase. The largest gain was 0.09 J/m², or 8% of their mean surface energy. The records give the forms so found, but a film with no such start may have missed as much. With hydrogen on the faces, the levels depend on which of several nearly tied arrangements is lowest. In 33 of our first 94 watered films with several forms, those within 0.1 eV of each other differed by over 0.5 eV in the vacuum's step, and by up to 1.9 eV, or 30% of an ionisation energy. One-shot gaps are wider than self-consistent ones by 10% in TiO2, 32% in CeO2, and within 5% of them in our other compounds that had both."], "members": [{"member": "monoclinic (P2₁/c), (-111)", "r²SCAN+rVV10": 4.34, "one-shot HSE06": 5.53}, {"member": "monoclinic (P2₁/c), (111)", "r²SCAN+rVV10": 4.39, "one-shot HSE06": 5.58}, {"member": "non-polar orthorhombic (Pbcn), (111)", "note": "A film that we count as having left this phase is 0.22 J/m² lower in r²SCAN+rVV10. Any faces with which it leaves its phase are passed over, so its faces needn't be those that it has at other thicknesses. The bare film that its change counts from is only metastable, 0.29 J/m² over one that has left the phase, in r²SCAN+rVV10.", "r²SCAN+rVV10": 4.96, "one-shot HSE06": 6.18}, {"member": "polar orthorhombic (Pca2₁), (111)", "note": "Its faces have over 11 μC/cm² of uncancelled charge.", "r²SCAN+rVV10": 3.38, "one-shot HSE06": 4.64}, {"member": "tetragonal (P4₂/nmc), (101)", "note": "A film that we count as having left this phase is 0.03 J/m² lower in r²SCAN+rVV10. The bare film that its change counts from is only metastable, 0.03 J/m² over one that has left the phase, in r²SCAN+rVV10.", "r²SCAN+rVV10": 4.86, "one-shot HSE06": 6.19}], "agreement": {"margin": 0.05, "one-shot HSE06 against r²SCAN+rVV10": {"on_each_member's_sign": {"agree": 5, "disagree": 0}, "on_each_pair's_order": {"agree": 8, "disagree": 0, "too_close_to_tell": 2}, "mean_difference": 1.24, "mean_absolute_difference_as_percent_of_the_mean_size": 28.2, "mean_absolute_difference_in_changes_between_members_as_percent_of_their_mean_size": 9.5}}}, {"quantity": "the crystal's ionisation energy through the film's faces, as their mean, in eV", "methods_and_checks": ["Single points, in VASP unless another code is named, on r²SCAN+rVV10 structures that the learned potential PET-MAD searched, at 0 K with static nuclei. One-shot HSE06 is HSE06's energy and levels on r²SCAN+rVV10's orbitals, without self-consistency. The crystals' ionisation energies in HSE06, one-shot or self-consistent, against 9 from photoemission on oxides and GaN: 7% off on average (our mark is 10%), and 3 are too large in size; the changes between them are 71% off (mark 50%), and 24 of 27 go the right way. This missed our marks. A search with twice the effort, from another seed, found a lower form, by over 0.02 J/m², in 3 of 34 films with an ending or moved ions that keep their phase. The largest gain was 0.09 J/m², or 8% of their mean surface energy. The records give the forms so found, but a film with no such start may have missed as much. With hydrogen on the faces, the levels depend on which of several nearly tied arrangements is lowest. In 33 of our first 94 watered films with several forms, those within 0.1 eV of each other differed by over 0.5 eV in the vacuum's step, and by up to 1.9 eV, or 30% of an ionisation energy. One-shot gaps are wider than self-consistent ones by 10% in TiO2, 32% in CeO2, and within 5% of them in our other compounds that had both."], "members": [{"member": "monoclinic (P2₁/c), (-111)", "r²SCAN+rVV10": 6.57, "one-shot HSE06": 7.3}, {"member": "monoclinic (P2₁/c), (111)", "r²SCAN+rVV10": 6.86, "one-shot HSE06": 7.59}, {"member": "non-polar orthorhombic (Pbcn), (111)", "note": "A film that we count as having left this phase is 0.22 J/m² lower in r²SCAN+rVV10. Any faces with which it leaves its phase are passed over, so its faces needn't be those that it has at other thicknesses. The bare film that its change counts from is only metastable, 0.29 J/m² over one that has left the phase, in r²SCAN+rVV10.", "r²SCAN+rVV10": 7.72, "one-shot HSE06": 8.48}, {"member": "polar orthorhombic (Pca2₁), (111)", "note": "Its faces have over 11 μC/cm² of uncancelled charge."}, {"member": "tetragonal (P4₂/nmc), (101)", "note": "A film that we count as having left this phase is 0.03 J/m² lower in r²SCAN+rVV10. The bare film that its change counts from is only metastable, 0.03 J/m² over one that has left the phase, in r²SCAN+rVV10.", "r²SCAN+rVV10": 7.08, "one-shot HSE06": 7.78}], "agreement": {"margin": 0.05, "one-shot HSE06 against r²SCAN+rVV10": {"on_each_member's_sign": {"agree": 4, "disagree": 0}, "on_each_pair's_order": {"agree": 6, "disagree": 0}, "mean_difference": 0.73, "mean_absolute_difference_as_percent_of_the_mean_size": 10.3, "mean_absolute_difference_in_changes_between_members_as_percent_of_their_mean_size": 4.9}}}, {"quantity": "the energy of the change from the bare film, against free H2O at 0 K, in eV for each (H2O taken up)", "methods_and_checks": ["Single points, in VASP unless another code is named, on r²SCAN+rVV10 structures that the learned potential PET-MAD searched, at 0 K with static nuclei. One-shot HSE06 is HSE06's energy and levels on r²SCAN+rVV10's orbitals, without self-consistency. r²SCAN+rVV10's adsorption energies of water, with no vibrations, against 10 heats measured on oxides' powders: 39% off on average (our mark is 25%), and 10 are too large in size; the changes between them are 59% off (mark 50%), and 26 of 33 go the right way. This missed our marks. r²SCAN+rVV10's adsorption energies of water and ammonia, with no vibrations, against 6 from thermal desorption off single faces of TiO2 and MgO: 24% off on average (our mark is 25%), and 5 are too large in size; the changes between them are 40% off (mark 50%), and 6 of 6 go the right way. This met our marks. r²SCAN+rVV10's surface energies with water, against 7 measured on powders: 62% off on average (our mark is 25%), and 0 are too large in size; the changes between them are 92% off (mark 50%), and 13 of 17 go the right way. This missed our marks. A search with twice the effort, from another seed, found a lower form, by over 0.02 J/m², in 3 of 34 films with an ending or moved ions that keep their phase. The largest gain was 0.09 J/m², or 8% of their mean surface energy. The records give the forms so found, but a film with no such start may have missed as much."], "members": [{"member": "monoclinic (P2₁/c), (-111)", "r²SCAN+rVV10": -1.499, "r²SCAN": -1.351, "PBEsol": -1.315, "LDA": -1.683, "one-shot HSE06": -1.181}, {"member": "monoclinic (P2₁/c), (111)", "r²SCAN+rVV10": -1.758, "r²SCAN": -1.607, "PBEsol": -1.606, "LDA": -2.04, "one-shot HSE06": -1.422}, {"member": "non-polar orthorhombic (Pbcn), (111)", "note": "A film that we count as having left this phase is 0.22 J/m² lower in r²SCAN+rVV10. Any faces with which it leaves its phase are passed over, so its faces needn't be those that it has at other thicknesses. The bare film that its change counts from is only metastable, 0.29 J/m² over one that has left the phase, in r²SCAN+rVV10.", "r²SCAN+rVV10": -1.903, "r²SCAN": -1.759, "PBEsol": -1.734, "LDA": -2.143, "one-shot HSE06": -1.585}, {"member": "polar orthorhombic (Pca2₁), (111)", "note": "Its faces have over 11 μC/cm² of uncancelled charge.", "r²SCAN+rVV10": -1.525, "r²SCAN": -1.375, "PBEsol": -1.39, "LDA": -1.823, "one-shot HSE06": -1.221}, {"member": "tetragonal (P4₂/nmc), (101)", "note": "A film that we count as having left this phase is 0.03 J/m² lower in r²SCAN+rVV10. The bare film that its change counts from is only metastable, 0.03 J/m² over one that has left the phase, in r²SCAN+rVV10.", "r²SCAN+rVV10": -1.518, "r²SCAN": -1.423, "PBEsol": -1.322, "LDA": -1.608, "one-shot HSE06": -1.277}], "agreement": {"margin": 0.03, "all methods": {"on_each_member's_sign": {"agree": 5, "disagree": 0}, "on_each_pair's_order": {"agree": 7, "disagree": 2, "too_close_to_tell": 1}}, "r²SCAN against r²SCAN+rVV10": {"on_each_member's_sign": {"agree": 5, "disagree": 0}, "on_each_pair's_order": {"agree": 7, "disagree": 0, "too_close_to_tell": 3}, "mean_difference": 0.138, "mean_absolute_difference_as_percent_of_the_mean_size": 8.4, "mean_absolute_difference_in_changes_between_members_as_percent_of_their_mean_size": 11.3}, "PBEsol against r²SCAN+rVV10": {"on_each_member's_sign": {"agree": 5, "disagree": 0}, "on_each_pair's_order": {"agree": 7, "disagree": 0, "too_close_to_tell": 3}, "mean_difference": 0.167, "mean_absolute_difference_as_percent_of_the_mean_size": 10.2, "mean_absolute_difference_in_changes_between_members_as_percent_of_their_mean_size": 14.7}, "LDA against r²SCAN+rVV10": {"on_each_member's_sign": {"agree": 5, "disagree": 0}, "on_each_pair's_order": {"agree": 7, "disagree": 0, "too_close_to_tell": 3}, "mean_difference": -0.219, "mean_absolute_difference_as_percent_of_the_mean_size": 13.3, "mean_absolute_difference_in_changes_between_members_as_percent_of_their_mean_size": 49.0}, "one-shot HSE06 against r²SCAN+rVV10": {"on_each_member's_sign": {"agree": 5, "disagree": 0}, "on_each_pair's_order": {"agree": 7, "disagree": 0, "too_close_to_tell": 3}, "mean_difference": 0.303, "mean_absolute_difference_as_percent_of_the_mean_size": 18.5, "mean_absolute_difference_in_changes_between_members_as_percent_of_their_mean_size": 19.5}}}, {"quantity": "the mean surface stress, in N/m", "methods_and_checks": ["Single points, in VASP unless another code is named, on r²SCAN+rVV10 structures that the learned potential PET-MAD searched, at 0 K with static nuclei. One-shot HSE06 is HSE06's energy and levels on r²SCAN+rVV10's orbitals, without self-consistency. It hasn't been checked against measurements. A search with twice the effort, from another seed, found a lower form, by over 0.02 J/m², in 3 of 34 films with an ending or moved ions that keep their phase. The largest gain was 0.09 J/m², or 8% of their mean surface energy. The records give the forms so found, but a film with no such start may have missed as much."], "members": [{"member": "monoclinic (P2₁/c), (-111)", "r²SCAN+rVV10": 1.97}, {"member": "monoclinic (P2₁/c), (111)", "r²SCAN+rVV10": 2.31}, {"member": "non-polar orthorhombic (Pbcn), (111)", "note": "A film that we count as having left this phase is 0.22 J/m² lower in r²SCAN+rVV10. Any faces with which it leaves its phase are passed over, so its faces needn't be those that it has at other thicknesses. The bare film that its change counts from is only metastable, 0.29 J/m² over one that has left the phase, in r²SCAN+rVV10.", "r²SCAN+rVV10": 1.02}, {"member": "polar orthorhombic (Pca2₁), (111)", "note": "Its faces have over 11 μC/cm² of uncancelled charge."}, {"member": "tetragonal (P4₂/nmc), (101)", "note": "A film that we count as having left this phase is 0.03 J/m² lower in r²SCAN+rVV10. The bare film that its change counts from is only metastable, 0.03 J/m² over one that has left the phase, in r²SCAN+rVV10.", "r²SCAN+rVV10": 3.19}]}]}